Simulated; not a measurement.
{"formula": "Cu3NbS4", "space_group": "P-43m", "property": "point defect", "of": {"defect": "W on Nb's site"}, "method": {"name": "DD-RSH-CAM supercell at one k-point, with the atoms held where r²SCAN left them after a search in PBEsol, and corrected for its size", "program": "VASP 6.6.1, with our DFT code for the band gap and the permittivities, and pydefect 0.10.1 for the correction", "known_error": "Seventeen donors' levels were 0.19 eV from measured ones on average, but the six deeper than 0.1 eV were 0.4 off and the worst 1.7."}, "notes": ["Charges from +1 to −1 were calculated, in a supercell of 48 atoms whose images lie 9.5 Å apart. There, at one mean-value k-point, away from Γ, VASP relaxed nine defect structures with PBEsol, and then, with r²SCAN, the best at each charge that the defect held. A relaxation stops, often at its first step in the second functional, once it is predicted to gain under 4 meV more in the first or 8 meV in the second, and that gain is counted. One that runs out of steps may have up to 50 meV left. The size correction (after Kumagai and Oba) uses a static permittivity of 6.4.", "Where W has a partly filled d or f shell, its levels are less sure, since its structures and spins are r²SCAN's, and a hybrid too can misplace such a shell.", "Each charge's spin was chosen in PBEsol, at a k-point that splits degenerate levels, so a higher one may be the true one. Only the nearest neighbours are listed, so longer bonds may be left out.", "The remaining notes are on the crystal's structure and ground state.", "r²SCAN puts Cu's and Ag's filled d levels too high, so such a compound's gap is typically 0.6 to 1.1 eV too narrow, and can close."], "structure": {"cell": {"a": 5.485}, "sites": [["Cu", "3c", 0, 0.5, 0.5], ["Nb", "1b", 0.5, 0.5, 0.5], ["S", "4e", 0.2568, 0.2568, 0.2568]], "relaxed_in": "r²SCAN", "starting_structure": "a measured one from the Crystallography Open Database"}, "values": {"host_band_gap_eV": 3.22, "stable_charges": [1, 0, -1], "transition_levels": [{"charges": "+1/0", "above_valence_band_eV": 1.93, "below_conduction_band_eV": 1.3}, {"charges": "0/-1", "above_valence_band_eV": 2.99, "below_conduction_band_eV": 0.24}]}, "ground_state": {"method": "r²SCAN", "program": "our DFT code", "energy_above_hull_meV_per_atom": 0, "magnetic_order": "none"}, "notes_on_the_results": {"notes": ["VASP then ran DD-RSH-CAM on three of the defect's structures and on the perfect cell, with the atoms held. Those are the states that were stable in r²SCAN or might become so, and the hybrid hasn't tested any other charge. The valence-band top is the perfect cell's highest level, moved by r²SCAN's step from its k-point to the true top, and the gap of 3.2 eV is DD-RSH-CAM's by our DFT code. DD-RSH-CAM's share of exact exchange falls from 100% at short range to 16% at long range, which is the inverse of the crystal's electronic permittivity, and is half way between at 0.4 Å. Where a band edge is made of d levels whose shell isn't full, DD-RSH-CAM's gap can be far too wide: by 1 to 3 eV in the monoxides from MnO to NiO (Liu et al., 2020, J. Phys.: Condens. Matter 32, 015502). In our tests it is 0.7 eV too wide in TiO₂, whose shell is empty, and in LiCoO₂, whose cobalt has no moment, it is 6.5 eV where HSE06 gives 4.2. In our tests DD-RSH-CAM gives Cu₂O its measured gap, but makes those of CuCl, CuBr and CuI 0.5 to 0.8 eV too wide.", "As the Fermi level rises through the gap, the defect's charge goes from +1 to 0, then −1. (+1/0) lies 1.93 eV above the valence-band top and 1.30 eV below the conduction-band bottom. (0/−1) lies 2.99 eV above the valence-band top and 0.24 eV below the conduction-band bottom.", "Counting from the valence-band top, the study from r²SCAN's energies, in HSE06's gap of 2.6 eV, has (+1/0) at 1.83 eV; (0/−1) at 2.53 eV. That puts (+1/0) 0.80 eV and (0/−1) 0.10 eV below HSE06's conduction-band bottom.", "At a charge of +1, it has 4 S at 2.26 Å and 6 Cu at 2.72 Å, where Nb had 4 S at 2.31 Å and 6 Cu at 2.74 Å. At a charge of 0, with one unpaired electron and 74% of the atoms' spin on one W, it has 4 S at 2.28 Å and 6 Cu at 2.73 Å, where Nb had 4 S at 2.31 Å and 6 Cu at 2.74 Å. At a charge of −1, with two unpaired electrons and 75% of the atoms' spin on one W, it has 4 S at 2.30 Å and 6 Cu at 2.73 Å, where Nb had 4 S at 2.31 Å and 6 Cu at 2.74 Å."]}, "run_times": {"this_property": ["Our DFT code, r²SCAN DFPT permittivity and Born charges with their ground state (8 atoms, 5×5×5 k-mesh, further k-points of its own for the field's response): 14 s on 4 vCPUs (AMD EPYC).", "Our DFT code, RPA@r²SCAN dielectric matrix at one q-point with its ground state (8 atoms, 4 k-points, 688 empty bands, 150 eV screening cutoff): 9 s on 16 vCPUs (AMD EPYC).", "Our DFT code, DD-RSH-CAM single point (8 atoms, 54 k-points): 27 s on 16 vCPUs (AMD EPYC).", "Our DFT code, DD-RSH-CAM's screened stand-in single point with band energies (8 atoms, 54 k-points, bands at 5 k-points): 50 s on 16 vCPUs (AMD EPYC).", "Our DFT code, r²SCAN single point (8 atoms, 54 k-points): 7 s on 4 vCPUs (AMD EPYC).", "Our DFT code, HSE06 single point with band energies (8 atoms, 54 k-points, bands at 5 k-points): 41 s on 16 vCPUs (AMD EPYC).", "Our DFT code, r²SCAN single point with band energies (8 atoms, 108 k-points, bands at 4 k-points): 8 s on 4 vCPUs (AMD EPYC).", "Our DFT code, r²SCAN DFPT Γ-point phonons, permittivity and Born charges with their ground state (8 atoms, 5×5×5 k-mesh, further k-points of its own for the field's response): 19 s on 16 vCPUs (AMD EPYC).", "pydefect, finite-size charge corrections, 11 runs: 2 to 4 s each on 4 vCPUs, summing to 27 s.", "Its runs, timed or not, include those on the perfect crystal, and the semilocal search for the defect's structures."]}}